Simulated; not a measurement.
{"formula": "Sc3AsSe2", "space_group": "Immm", "property": "relaxed structure and formation energy", "method": {"name": "r²SCAN", "program": "dft", "known_error": "On compounds other than oxides and halides in our tests, it missed measured formation enthalpies by 0.06 eV per atom and volumes by 1.6% on average. Its competing phases and elements may have used any of our builds. Put on one zero, their energies agreed within 0.13 meV per atom in nine of ten, but about one magnetic run in fifty ended in another state."}, "notes": ["A learned potential took the relaxation's first steps, and DFT finished it. No distortion of lower symmetry was looked for, except any that an order of spins or orbitals brings, so the crystal may be unstable against one.", "The hull is built from a list of measured and predicted phases of these elements, in the same method. Most of those were relaxed by a learned potential and then loosely by DFT, which in a few left the potential's cell as it was.", "In our tests the cohesive energies of 22 transition metals missed by 0.4 eV per atom on average, and a compound carries its elements' errors in proportion.", "The states at the Fermi level are averaged over about 0.1 eV.", "A label such as Sc1 counts that element's sites, in the structure's order.", "The formation energy is relative to hcp Sc (ferromagnetic in r²SCAN, unlike the real metal; the moments lower that metal by about 40 meV per Sc atom), black As (not its usual form) and trigonal Se."], "structure": {"cell": {"a": 3.866, "b": 5.447, "c": 11.658}, "sites": [["Sc", "2a", 0, 0, 0], ["Sc", "4i", 0, 0, 0.3431], ["As", "2d", 0.5, 0, 0.5], ["Se", "4j", 0.5, 0, 0.1691]], "relaxed_in": "r²SCAN", "before_relaxation": {"source": "a calculated one from the Alexandria database", "space_group": "Immm", "cell": {"a": 3.869, "b": 5.466, "c": 11.701}, "sites": [["Sc", "2a", 0, 0, 0], ["Sc", "4i", 0, 0, 0.3423], ["As", "2d", 0.5, 0, 0.5], ["Se", "4j", 0.5, 0, 0.1691]]}}, "values": {"formation_energy_eV_per_atom": -1.784, "energy_above_hull_meV_per_atom": 6, "cohesive_energy_eV_per_atom": 5.12, "band_gap_eV": 0.0, "states_at_fermi_level_per_eV_per_atom": 0.49, "unenhanced_sommerfeld_coefficient_mJ_per_K2_per_mol_of_atoms": 1.15, "density_g_per_cm3": 4.97, "volume_Å3_per_atom": 20.46, "magnetic_order": "none", "dimensions_of_bonding": 3, "is_polar": false, "nearest_neighbours_Å": {"Sc–As": 2.66, "Sc–Se": 2.73}, "neighbours": {"Sc1": "2 As at 2.72 Å and 4 Se at 2.76 Å [ScAs₂Se₄ octahedron]", "Sc2": "2 As at 2.66 Å, 4 Se (2 at 2.73 and 2 at 2.80 Å) and 1 Sc at 3.66 Å [ScAs₂Se₄ octahedron]", "As": "6 Sc (4 at 2.66 and 2 at 2.72 Å)", "Se": "6 Sc (2 at 2.73, 2 at 2.76 and 2 at 2.80 Å)"}, "lowest_mixture_of_other_formulas": [{"formula": "Sc2AsSe", "space_group": "P6_3/mmc", "share_of_atoms": 0.667, "formation_energy_eV_per_atom": -1.767, "structure_is_from": "Alexandria"}, {"formula": "ScSe", "space_group": "P6_3/mmc", "share_of_atoms": 0.333, "formation_energy_eV_per_atom": -1.836, "structure_is_by_analogy": true}], "energy_above_that_mixture_meV_per_atom": 6}, "notes_on_the_results": {"notes": ["Through its 2 As and 4 Se, each Sc shares edges with 12 Sc, and corners with 6 Sc (Sc–As/Se–Sc 174 to 180°).", "The ScSe in the mixture lies 33 meV per atom below a measured form, which is in space group Fm-3m (COD 1537916).", "Another structure of this formula, one built by analogy with a form of Sc₃PSe₂, in space group C2/m, lies 2 meV per atom below the crystal, which counts as a tie, and has nearly the same volume.", "The relaxed crystal is itself among the listed phases, one from Alexandria.", "No lower state came from starting with parallel or opposed spins."]}, "run_times": {"relaxation_and_ground_state": ["The learned potential PET-MAD, first guess at the structure, which DFT may not use (6 atoms): 14 s on 4 vCPUs (Intel Xeon).", "r²SCAN single point, 13 runs: from 6 s (6 atoms, 243 k-points, light settings) to 21 s (12 atoms, 160 k-points, spin-polarised, light settings) on 4 vCPUs (AMD EPYC), summing to 2.2 min.", "r²SCAN single point, 2 runs (12 atoms, spin-polarised, light settings): 10 s (200 k-points) and 10 s (216 k-points) on 16 vCPUs (AMD EPYC).", "r²SCAN relaxation (6 atoms, 320 k-points, 4 steps): 16 s on 4 vCPUs (AMD EPYC).", "r²SCAN single point with band energies (6 atoms, 432 k-points, bands at 307 k-points): 10 s on 16 vCPUs (AMD EPYC).", "Together these used 19 vCPU-minutes."]}}